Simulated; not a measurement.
{"formula": "Ba4YCuW2O12", "space_group": "P4/mmm", "property": "electric field gradients and quadrupole couplings", "method": {"name": "r²SCAN", "program": "dft", "known_error": "In our tests on 74 crystals, 83 quadrupole couplings of various elements lay typically 10% from the measured ones, and within 25% four times in five, though small ones can be far off."}, "notes": ["The gradients are for atoms at rest. Vzz is the tensor's principal value of largest size. A coupling is the size of eQVzz/h, for the isotope's tabulated quadrupole moment Q (Stone, IAEA, INDC(NDS)-0833, 2021). A site's number counts its element's sites in the structure's order.", "Spin–orbit coupling is left out, which can move the gradients at and beside W. In our tests it moved some heavy elements' by next to nothing, and Bi's in Bi₂Se₃ by over half.", "We haven't compared a gradient at W1 and W2 with measurement, so the known error doesn't cover it.", "The remaining notes are on the crystal's structure and ground state.", "r²SCAN binds monovalent Cu in oxides too weakly against divalent Cu and the metal, by about 0.1 eV for each Cu atom in our test against measurement. So it makes Cu₂O unstable against CuO and Cu, though the real one is stable.", "r²SCAN puts Cu's and Ag's filled d levels too high, so such a compound's gap is typically 0.8 to 1.5 eV too narrow, and can close."], "values": {"sites": {"Ba": {"Vzz_1e21_V_per_m2": -1.51, "asymmetry": 0.03, "isotope": "137Ba", "quadrupole_coupling_size_MHz": 8.6, "highest_NQR_line_MHz": 4.3}, "Y": {"Vzz_1e21_V_per_m2": 0.98, "asymmetry": 0.0}, "Cu": {"Vzz_1e21_V_per_m2": 1.56, "asymmetry": 0.0, "Vzz_axis": "along c (towards a neighbouring O)", "isotope": "63Cu", "quadrupole_coupling_size_MHz": 8.31, "highest_NQR_line_MHz": 4.16}, "W1": {"Vzz_1e21_V_per_m2": 16.1, "asymmetry": 0.0}, "W2": {"Vzz_1e21_V_per_m2": -17.6, "asymmetry": 0.0}, "O1": {"Vzz_1e21_V_per_m2": 1.07, "asymmetry": 0.0, "isotope": "17O", "quadrupole_coupling_size_MHz": 0.662, "highest_NQR_line_MHz": 0.199}, "O2": {"Vzz_1e21_V_per_m2": 0.24, "asymmetry": 0.0, "isotope": "17O", "quadrupole_coupling_size_MHz": 0.147, "highest_NQR_line_MHz": 0.044}, "O3": {"Vzz_1e21_V_per_m2": -0.92, "asymmetry": 0.1, "isotope": "17O", "quadrupole_coupling_size_MHz": 0.569, "highest_NQR_line_MHz": 0.17}, "O4": {"Vzz_1e21_V_per_m2": -1.38, "asymmetry": 0.36, "isotope": "17O", "quadrupole_coupling_size_MHz": 0.854, "highest_NQR_line_MHz": 0.25}}}, "structure": {"cell": {"a": 5.876, "c": 8.365}, "sites": [["Ba", "4i", 0, 0.5, 0.2659], ["Y", "1a", 0, 0, 0], ["Cu", "1d", 0.5, 0.5, 0.5], ["W", "1b", 0, 0, 0.5], ["W", "1c", 0.5, 0.5, 0], ["O", "2g", 0, 0, 0.2661], ["O", "2h", 0.5, 0.5, 0.2272], ["O", "4j", 0.2666, 0.2666, 0], ["O", "4k", 0.2304, 0.2304, 0.5]], "relaxed_in": "r²SCAN", "starting_structure": "a calculated one from the Materials Project"}, "ground_state": {"method": "r²SCAN", "program": "dft", "energy_above_hull_meV_per_atom": 39, "magnetic_order": "none"}, "notes_on_the_results": {"notes": ["By Löwdin's projections, Cu's d orbitals hold 9.78 electrons, and dxy + dx²−y² − (dxz + dyz)/2 − dz² is +0.02, with z along the axis of Vzz. These counts move charge from anions to cations, so they compare only between sites with like neighbours, and to about 0.03 electron. A positive imbalance makes Vzz more positive, but uneven p orbitals, which aren't counted, often outweigh it."]}, "run_times": {"this_property": ["r²SCAN single point with electric field gradients (20 atoms, 150 k-points): 23 s on 4 vCPUs (AMD EPYC).", "r²SCAN single point (20 atoms, 150 k-points): 30 s on 4 vCPUs (AMD EPYC).", "Together these used 3.5 vCPU-minutes."]}}